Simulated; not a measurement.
{"formula": "AgCl", "space_group": "Fm-3m", "property": "sound speeds, the Debye temperature, and rough estimates of the thermal conductivity", "method": {"name": "Christoffel's equation for sound, starting from the crystal as relaxed in revPBE", "program": "dft", "run_in": "revPBE", "by_quantity": ["Debye temperature, longitudinal speed of sound, transverse speed of sound: revPBE, from the elastic constants"], "in_general": "The elastic constants, from strained cells in the ground state's own method, give the speeds and the Debye temperature. Cahill's model gives the conductivity of a glass, and Slack's formula a rough one for the crystal, with no scattering calculated and the anharmonicity guessed from Poisson's ratio. In our test on 51 measured crystals, with r²SCAN's elastic constants, Slack's was typically off by a factor of 2.6, either way. The ground state's own program gives the stresses. Our own scripts fit the elastic constants to them, and apply the published formulas."}, "caution": "Some of these results are doubtful; see the notes after them.", "structure": {"cell": {"a": 5.722}, "sites": [["Ag", "4a", 0, 0, 0], ["Cl", "4b", 0.5, 0.5, 0.5]], "relaxed_in": "revPBE", "starting_structure": "a measured one from the Crystallography Open Database"}, "values": {"longitudinal_sound_speed_of_a_polycrystal_in_km/s": 2.78, "shear_sound_speed_of_a_polycrystal_in_km/s": 0.99, "Debye_mean_of_the_sound_speeds_in_km/s": 1.12, "highest_sound_speed_in_any_direction_in_km/s": 2.87, "lowest_sound_speed_in_any_direction_in_km/s": 0.78, "acoustic_impedance_of_a_polycrystal_in_MRayl": 14.1, "Debye_temperature_from_the_elastic_constants_in_K": 117, "least_lattice_thermal_conductivity_at_300_K_by_Cahill's_model_in_W/(m_K)": 0.32, "lattice_thermal_conductivity_at_300_K_by_Slack's_formula_in_W/(m_K)": 0.2}, "notes_on_the_results": {"notes": ["Sound, from the elastic constants by the DFT code's revPBE: in a polycrystal 2.78 km/s lengthwise and 0.99 in shear, from a bulk modulus of 32.6 GPa, a shear modulus of 5.0 GPa and a density of 5.08 g/cm³. Its acoustic impedance is 14.1 MRayl.", "The three waves' speeds in km/s are 2.69, 1.17 and 1.17 along a. Over all directions they range from 0.78 to 2.87.", "Debye temperature: 117 K, from a mean speed of 1.12 km/s, which is over the single crystal's directions and weights the slowest waves most.", "Cahill's model gives 0.32 W/(m K) at 300 K for the conductivity that its lattice would have as a glass, which is roughly the least that it could have.", "Slack's formula gives 0.22 W/(m K) at 300 K, for 2 atoms in the primitive cell and a Grüneisen parameter of 2.98, which is only guessed from Poisson's ratio, 0.43. No scattering of phonons was calculated. That is under the value for a glass, so one of the two estimates has failed here."]}, "run_times": {"this_calculation": ["revPBE relaxation in a fixed cell for the elastic constants, 2 runs (2 atoms, 7×7×7 k-mesh, 1 step): 3 to 5 s each on 4 vCPUs (Intel Xeon)."]}}